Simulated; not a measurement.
{"material": "amorphous Al₀.₈Nb₀.₂O₁.₇ on GaN", "family": "amorphous insulators on GaN and silicon carbide", "design": {"channel": "GaN", "host": "Al", "guest": "Nb", "share": 0.2, "nitrogen": 0}, "what": "one periodic stack of amorphous Al₀.₈Nb₀.₂O₁.₇ and GaN(0001), with two interfaces", "formula": "Al37Ga120Nb9H18N120O87", "method": "Quenched from the melt with the learned potential PET-MAD, and partly relaxed in r²SCAN with the channel's inner planes held. The barriers use this stack's line-up, HSE06 edges for the channel, and dielectric-dependent PBE0 edges for the vibrating glass. The channel is two mirrored halves, whose backs are capped with hydrogen and face each other across a gap.", "check_against_measurements": {"summary": "Barriers for holes were compared with 18 photoemission values from three groups, mostly of simple oxides on GaN. A change of insulator within one group's values was 0.63 eV off, against 1.03 eV for predicting no change, but among the metal oxides alone it was hardly better than predicting no change. Barriers for electrons failed the same check (1.6 eV off, no better than no change), and oxynitrides, the interface's own dipole and the other properties are unchecked.", "properties": {"barrier for holes": {"bar": "missed, with an error in a change of 0.63 eV, where 0.5 was allowed and predicting no change gives 1.03", "least_change_taken_as_resolved": "0.65 eV"}}, "failed": {"barrier for electrons": "an error in a change of 1.63 eV, against a bar of 0.50 and 1.60 for predicting no change"}}, "known_limit": "Against 12 measured cases on GaN and SiC, ten of this method's conduction edges were within about 0.8 eV, as often high as low. MgO's was about 3 eV too low, and that of an oxide of Al and Ti 1.5 eV too high. So a change in the barrier for electrons between insulators was no better than predicting none.", "caveats": ["By our own rule, a cell is partly crystallised if its cations' strongest Bragg peak is over half a perfect crystal's. Glassy ones have 0.15 to 0.4 of it, and some lie between.", "The hybrid's gaps of these glasses can miss those of real films by about 2 eV either way. Silica's is 9.9 eV against a measured 8.9 (Afanas'ev and Stesmans, 2000), and MgO's barriers on GaN are 2.3 eV for holes and 0.1 for electrons, against a measured 1.2 and 2.8 (Supardan and colleagues, 2019)."], "against_photoemission": "This very pair wasn't compared. In the check's Al₂O₃ on GaN, the insulator's conduction edge over the channel's valence edge is 0.13 eV above the median of 3 series of measurements (whose values span 0.8 eV), and the barrier for holes is within 0.1 eV of the median of 2 series of measurements (whose values span 0.8 eV). This design may miss by another amount.", "quench_ps": 13.8, "partly_crystallised": false, "strongest_bragg_peak_of_the_cations": 0.176, "barriers_ev": {"electrons": 2.351, "holes": 1.164}, "r2scan_gap_at_one_k_point_ev": 1.858, "largest_force_left_ev_angstrom": 0.08, "structure_from_learned_potential": {"lattice_angstrom": [[9.567, 5.524, 0.0], [-9.567, 5.524, 0.0], [0.0, 0.0, 47.382]], "sites_fractional": [["Ga", 0.9999, 0.5049, 0.5883], ["Ga", 0.1681, 0.8395, 0.5948], ["Ga", 0.9989, 0.9997, 0.5927], ["Ga", 0.1627, 0.3346, 0.5933], ["Ga", 0.3291, 0.6666, 0.5919], ["Ga", 0.332, 0.171, 0.5879], ["Ga", 0.4967, 0.4966, 0.5929], ["Ga", 0.6608, 0.8281, 0.5935], ["Ga", 0.4967, 0.0007, 0.5886], ["Ga", 0.6682, 0.3368, 0.5902], ["Ga", 0.8261, 0.6676, 0.5916], ["Ga", 0.8297, 0.1655, 0.5929], ["N", 0.1672, 0.6738, 0.5782], ["N", 0.33, 0.0014, 0.5769], ["N", 0.1613, 0.1695, 0.5785], ["N", 0.3306, 0.4989, 0.5794], ["N", 0.4973, 0.832, 0.5792], ["N", 0.5029, 0.3372, 0.5775], ["N", 0.6595, 0.6645, 0.5781], ["N", 0.8288, 0.9972, 0.5802], ["N", 0.6669, 0.1685, 0.5778], ["N", 0.8322, 0.5033, 0.5773], ["N", 0.9981, 0.8327, 0.5797], ["N", 0.9962, 0.3325, 0.5789], ["Ga", 0.1677, 0.6691, 0.5372], ["Ga", 0.332, 0.9991, 0.5365], ["Ga", 0.1649, 0.1671, 0.5372], ["Ga", 0.3331, 0.4995, 0.5378], ["Ga", 0.5, 0.8324, 0.5374], ["Ga", 0.5011, 0.3348, 0.5366], ["Ga", 0.6656, 0.6662, 0.5373], ["Ga", 0.8324, 0.9991, 0.5381], ["Ga", 0.6674, 0.1674, 0.5368], ["Ga", 0.8329, 0.5007, 0.5365], ["Ga", 0.0005, 0.8331, 0.5381], ["Ga", 0.9995, 0.3324, 0.5373], ["N", 0.0, 0.5, 0.5238], ["N", 0.1667, 0.8333, 0.5238], ["N", 0.0, 0.0, 0.5238], ["N", 0.1667, 0.3333, 0.5238], ["N", 0.3333, 0.6667, 0.5238], ["N", 0.3333, 0.1667, 0.5238], ["N", 0.5, 0.5, 0.5238], ["N", 0.6667, 0.8333, 0.5238], ["N", 0.5, 0.0, 0.5238], ["N", 0.6667, 0.3333, 0.5238], ["N", 0.8333, 0.6667, 0.5238], ["N", 0.8333, 0.1667, 0.5238], ["Ga", 0.0, 0.5, 0.4825], ["Ga", 0.1667, 0.8333, 0.4825], ["Ga", 0.0, 0.0, 0.4825], ["Ga", 0.1667, 0.3333, 0.4825], ["Ga", 0.3333, 0.6667, 0.4825], ["Ga", 0.3333, 0.1667, 0.4825], ["Ga", 0.5, 0.5, 0.4825], ["Ga", 0.6667, 0.8333, 0.4825], ["Ga", 0.5, 0.0, 0.4825], ["Ga", 0.6667, 0.3333, 0.4825], ["Ga", 0.8333, 0.6667, 0.4825], ["Ga", 0.8333, 0.1667, 0.4825], ["N", 0.1667, 0.6667, 0.469], ["N", 0.3333, 1.0, 0.469], ["N", 0.1667, 0.1667, 0.469], ["N", 0.3333, 0.5, 0.469], ["N", 0.5, 0.8333, 0.469], ["N", 0.5, 0.3333, 0.469], ["N", 0.6667, 0.6667, 0.469], ["N", 0.8333, 1.0, 0.469], ["N", 0.6667, 0.1667, 0.469], ["N", 0.8333, 0.5, 0.469], ["N", 0.0, 0.8333, 0.469], ["N", 1.0, 0.3333, 0.469], ["Ga", 0.1667, 0.6667, 0.4277], ["Ga", 0.3333, 1.0, 0.4277], ["Ga", 0.1667, 0.1667, 0.4277], ["Ga", 0.3333, 0.5, 0.4277], ["Ga", 0.5, 0.8333, 0.4277], ["Ga", 0.5, 0.3333, 0.4277], ["Ga", 0.6667, 0.6667, 0.4277], ["Ga", 0.8333, 1.0, 0.4277], ["Ga", 0.6667, 0.1667, 0.4277], ["Ga", 0.8333, 0.5, 0.4277], ["Ga", 0.0, 0.8333, 0.4277], ["Ga", 1.0, 0.3333, 0.4277], ["N", 0.0, 0.5, 0.4142], ["N", 0.1667, 0.8333, 0.4142], ["N", 0.0, 0.0, 0.4142], ["N", 0.1667, 0.3333, 0.4142], ["N", 0.3333, 0.6667, 0.4142], ["N", 0.3333, 0.1667, 0.4142], ["N", 0.5, 0.5, 0.4142], ["N", 0.6667, 0.8333, 0.4142], ["N", 0.5, 0.0, 0.4142], ["N", 0.6667, 0.3333, 0.4142], ["N", 0.8333, 0.6667, 0.4142], ["N", 0.8333, 0.1667, 0.4142], ["Ga", 0.0, 0.5, 0.3729], ["Ga", 0.1667, 0.8333, 0.3729], ["Ga", 0.0, 0.0, 0.3729], ["Ga", 0.1667, 0.3333, 0.3729], ["Ga", 0.3333, 0.6667, 0.3729], ["Ga", 0.3333, 0.1667, 0.3729], ["Ga", 0.5, 0.5, 0.3729], ["Ga", 0.6667, 0.8333, 0.3729], ["Ga", 0.5, 0.0, 0.3729], ["Ga", 0.6667, 0.3333, 0.3729], ["Ga", 0.8333, 0.6667, 0.3729], ["Ga", 0.8333, 0.1667, 0.3729], ["N", 0.1667, 0.6667, 0.3594], ["N", 0.3333, 1.0, 0.3594], ["N", 0.1667, 0.1667, 0.3594], ["N", 0.3333, 0.5, 0.3594], ["N", 0.5, 0.8333, 0.3594], ["N", 0.5, 0.3333, 0.3594], ["N", 0.6667, 0.6667, 0.3594], ["N", 0.8333, 1.0, 0.3594], ["N", 0.6667, 0.1667, 0.3594], ["N", 0.8333, 0.5, 0.3594], ["N", 0.0, 0.8333, 0.3594], ["N", 1.0, 0.3333, 0.3594], ["H", 0.3333, 1.0, 0.3379], ["H", 0.1667, 0.1667, 0.3379], ["H", 0.3333, 0.5, 0.3379], ["H", 0.5, 0.8333, 0.3379], ["H", 0.6667, 0.6667, 0.3379], ["H", 0.6667, 0.1667, 0.3379], ["H", 0.8333, 0.5, 0.3379], ["H", 0.0, 0.8333, 0.3379], ["H", 1.0, 0.3333, 0.3379], ["Ga", 0.0134, 0.5042, 0.9972], ["Ga", 0.1681, 0.8334, 0.0008], ["Ga", 0.0014, 0.0022, 0.9999], ["Ga", 0.1731, 0.3331, 0.0018], ["Ga", 0.3393, 0.6639, 0.0022], ["Ga", 0.3321, 0.1646, 0.0006], ["Ga", 0.5043, 0.4956, 0.9987], ["Ga", 0.6714, 0.8326, 0.0002], ["Ga", 0.5037, 1.0, 0.0023], ["Ga", 0.6708, 0.3328, 0.001], ["Ga", 0.8383, 0.6696, 0.9967], ["Ga", 0.8365, 0.1652, 0.0018], ["N", 0.1733, 0.6692, 0.0137], ["N", 0.3362, 0.0001, 0.0136], ["N", 0.1666, 0.1647, 0.0148], ["N", 0.3407, 0.4988, 0.0145], ["N", 0.5045, 0.8337, 0.0145], ["N", 0.5021, 0.329, 0.0139], ["N", 0.6687, 0.6638, 0.0124], ["N", 0.836, 0.999, 0.014], ["N", 0.671, 0.1672, 0.0145], ["N", 0.8422, 0.5021, 0.0112], ["N", 0.0011, 0.8354, 0.0133], ["N", 0.0042, 0.335, 0.0128], ["Ga", 0.1671, 0.6668, 0.0548], ["Ga", 0.3333, 0.0001, 0.055], ["Ga", 0.1663, 0.166, 0.0553], ["Ga", 0.335, 0.4998, 0.0552], ["Ga", 0.5009, 0.8333, 0.0553], ["Ga", 0.5, 0.3329, 0.0548], ["Ga", 0.667, 0.6657, 0.0539], ["Ga", 0.8339, 0.9995, 0.0551], ["Ga", 0.6673, 0.1671, 0.0554], ["Ga", 0.8355, 0.5014, 0.0535], ["Ga", 0.9994, 0.8334, 0.0544], ["Ga", 0.0008, 0.3346, 0.0545], ["N", 0.0, 0.5, 0.0683], ["N", 0.1667, 0.8333, 0.0683], ["N", 0.0, 0.0, 0.0683], ["N", 0.1667, 0.3333, 0.0683], ["N", 0.3333, 0.6667, 0.0683], ["N", 0.3333, 0.1667, 0.0683], ["N", 0.5, 0.5, 0.0683], ["N", 0.6667, 0.8333, 0.0683], ["N", 0.5, 0.0, 0.0683], ["N", 0.6667, 0.3333, 0.0683], ["N", 0.8333, 0.6667, 0.0683], ["N", 0.8333, 0.1667, 0.0683], ["Ga", 0.0, 0.5, 0.1096], ["Ga", 0.1667, 0.8333, 0.1096], ["Ga", 0.0, 0.0, 0.1096], ["Ga", 0.1667, 0.3333, 0.1096], ["Ga", 0.3333, 0.6667, 0.1096], ["Ga", 0.3333, 0.1667, 0.1096], ["Ga", 0.5, 0.5, 0.1096], ["Ga", 0.6667, 0.8333, 0.1096], ["Ga", 0.5, 0.0, 0.1096], ["Ga", 0.6667, 0.3333, 0.1096], ["Ga", 0.8333, 0.6667, 0.1096], ["Ga", 0.8333, 0.1667, 0.1096], ["N", 0.1667, 0.6667, 0.1231], ["N", 0.3333, 1.0, 0.1231], ["N", 0.1667, 0.1667, 0.1231], ["N", 0.3333, 0.5, 0.1231], ["N", 0.5, 0.8333, 0.1231], ["N", 0.5, 0.3333, 0.1231], ["N", 0.6667, 0.6667, 0.1231], ["N", 0.8333, 1.0, 0.1231], ["N", 0.6667, 0.1667, 0.1231], ["N", 0.8333, 0.5, 0.1231], ["N", 0.0, 0.8333, 0.1231], ["N", 1.0, 0.3333, 0.1231], ["Ga", 0.1667, 0.6667, 0.1644], ["Ga", 0.3333, 1.0, 0.1644], ["Ga", 0.1667, 0.1667, 0.1644], ["Ga", 0.3333, 0.5, 0.1644], ["Ga", 0.5, 0.8333, 0.1644], ["Ga", 0.5, 0.3333, 0.1644], ["Ga", 0.6667, 0.6667, 0.1644], ["Ga", 0.8333, 1.0, 0.1644], ["Ga", 0.6667, 0.1667, 0.1644], ["Ga", 0.8333, 0.5, 0.1644], ["Ga", 0.0, 0.8333, 0.1644], ["Ga", 1.0, 0.3333, 0.1644], ["N", 0.0, 0.5, 0.178], ["N", 0.1667, 0.8333, 0.178], ["N", 0.0, 0.0, 0.178], ["N", 0.1667, 0.3333, 0.178], ["N", 0.3333, 0.6667, 0.178], ["N", 0.3333, 0.1667, 0.178], ["N", 0.5, 0.5, 0.178], ["N", 0.6667, 0.8333, 0.178], ["N", 0.5, 0.0, 0.178], ["N", 0.6667, 0.3333, 0.178], ["N", 0.8333, 0.6667, 0.178], ["N", 0.8333, 0.1667, 0.178], ["Ga", 0.0, 0.5, 0.2193], ["Ga", 0.1667, 0.8333, 0.2193], ["Ga", 0.0, 0.0, 0.2193], ["Ga", 0.1667, 0.3333, 0.2193], ["Ga", 0.3333, 0.6667, 0.2193], ["Ga", 0.3333, 0.1667, 0.2193], ["Ga", 0.5, 0.5, 0.2193], ["Ga", 0.6667, 0.8333, 0.2193], ["Ga", 0.5, 0.0, 0.2193], ["Ga", 0.6667, 0.3333, 0.2193], ["Ga", 0.8333, 0.6667, 0.2193], ["Ga", 0.8333, 0.1667, 0.2193], ["N", 0.1667, 0.6667, 0.2328], ["N", 0.3333, 1.0, 0.2328], ["N", 0.1667, 0.1667, 0.2328], ["N", 0.3333, 0.5, 0.2328], ["N", 0.5, 0.8333, 0.2328], ["N", 0.5, 0.3333, 0.2328], ["N", 0.6667, 0.6667, 0.2328], ["N", 0.8333, 1.0, 0.2328], ["N", 0.6667, 0.1667, 0.2328], ["N", 0.8333, 0.5, 0.2328], ["N", 0.0, 0.8333, 0.2328], ["N", 1.0, 0.3333, 0.2328], ["H", 0.3333, 1.0, 0.2543], ["H", 0.1667, 0.1667, 0.2543], ["H", 0.3333, 0.5, 0.2543], ["H", 0.5, 0.8333, 0.2543], ["H", 0.6667, 0.6667, 0.2543], ["H", 0.6667, 0.1667, 0.2543], ["H", 0.8333, 0.5, 0.2543], ["H", 0.0, 0.8333, 0.2543], ["H", 1.0, 0.3333, 0.2543], ["O", 0.3831, 0.3244, 0.8685], ["O", 0.8998, 0.5684, 0.6762], ["O", 0.9262, 0.0861, 0.6816], ["O", 0.35, 0.3976, 0.7832], ["O", 0.1817, 0.5735, 0.9115], ["O", 0.7426, 0.696, 0.6828], ["Al", 0.8504, 0.175, 0.6676], ["O", 0.7218, 0.4929, 0.915], ["O", 0.4447, 0.2671, 0.92], ["O", 0.7862, 0.6265, 0.6292], ["Al", 0.6003, 0.3881, 0.9382], ["O", 0.0793, 0.3595, 0.776], ["O", 0.8182, 0.487, 0.8306], ["O", 0.3441, 0.1802, 0.6261], ["Al", 0.6928, 0.1828, 0.8781], ["Nb", 0.1375, 0.4998, 0.6503], ["Al", 0.4612, 0.8775, 0.8017], ["O", 0.6267, 0.2729, 0.7657], ["Al", 0.867, 0.9219, 0.8808], ["O", 0.2327, 0.1834, 0.6726], ["O", 0.838, 0.6814, 0.9594], ["O", 0.5306, 0.0037, 0.9629], ["Al", 0.7043, 0.4342, 0.7436], ["O", 0.9954, 0.5226, 0.6279], ["O", 0.3272, 0.8123, 0.9275], ["Al", 0.4026, 0.2818, 0.7998], ["O", 0.4609, 0.9331, 0.7648], ["Al", 0.208, 0.1677, 0.8569], ["O", 0.305, 0.4204, 0.9184], ["O", 0.47, 0.6584, 0.7457], ["O", 0.0246, 0.8771, 0.6886], ["O", 0.5007, 0.44, 0.9611], ["Al", 0.9534, 0.6639, 0.827], ["O", 0.3606, 0.9323, 0.8166], ["O", 0.1073, 0.1028, 0.7657], ["O", 0.8865, 0.0499, 0.9049], ["O", 0.1287, 0.9538, 0.8139], ["Nb", 0.454, 0.5162, 0.7164], ["O", 0.5276, 0.7884, 0.9069], ["O", 0.154, 0.8393, 0.962], ["O", 0.0075, 0.0237, 0.9594], ["Al", 0.8405, 0.5142, 0.6416], ["Al", 0.9824, 0.2266, 0.8888], ["O", 0.1045, 0.8377, 0.7573], ["O", 0.3789, 0.699, 0.7909], ["Al", 0.9326, 0.1134, 0.9404], ["O", 0.4547, 0.0926, 0.7225], ["O", 0.6414, 0.9416, 0.8044], ["Al", 0.3529, 0.0378, 0.6412], ["Al", 0.4384, 0.2174, 0.8842], ["O", 0.7723, 0.2333, 0.8089], ["O", 0.3813, 0.6641, 0.9639], ["O", 0.2459, 0.2261, 0.8211], ["O", 0.793, 0.1535, 0.6316], ["Al", 0.2455, 0.9172, 0.8421], ["Nb", 0.1232, 0.2402, 0.7899], ["O", 0.3551, 0.1277, 0.7779], ["O", 0.1407, 0.2771, 0.8719], ["O", 0.2859, 0.6366, 0.6301], ["O", 0.6225, 0.0418, 0.854], ["Nb", 0.0529, 0.0349, 0.6689], ["Al", 0.675, 0.159, 0.9482], ["Al", 0.8875, 0.4367, 0.6998], ["Al", 0.5732, 0.1868, 0.6982], ["Al", 0.9696, 0.9445, 0.8267], ["Al", 0.6535, 0.4328, 0.8482], ["O", 0.6284, 0.7725, 0.6314], ["O", 0.5674, 0.3454, 0.8152], ["Al", 0.4026, 0.2983, 0.6562], ["O", 0.2037, 0.8851, 0.6323], ["O", 0.7103, 0.3517, 0.7105], ["O", 0.68, 0.1368, 0.6783], ["O", 0.2638, 0.4216, 0.7229], ["O", 0.2867, 0.1484, 0.9622], ["Al", 0.8946, 0.705, 0.6959], ["O", 0.6098, 0.2821, 0.8704], ["O", 0.4882, 0.657, 0.6861], ["O", 0.2029, 0.3449, 0.9638], ["O", 0.7747, 0.8885, 0.8484], ["O", 0.0224, 0.6934, 0.9149], ["Al", 0.3855, 0.7557, 0.7552], ["Al", 0.1648, 0.4423, 0.9372], ["Al", 0.7303, 0.3645, 0.7986], ["O", 0.7013, 0.3437, 0.6305], ["O", 0.9426, 0.3542, 0.6742], ["O", 0.9898, 0.4637, 0.7294], ["Al", 0.4811, 0.1048, 0.7581], ["O", 0.6667, 0.8512, 0.9615], ["Nb", 0.502, 0.8262, 0.9442], ["O", 0.1524, 0.981, 0.911], ["O", 0.0532, 0.6543, 0.7978], ["O", 0.0338, 0.0066, 0.8617], ["O", 0.1929, 0.5584, 0.6865], ["Al", 0.0548, 0.831, 0.8904], ["O", 0.0045, 0.0019, 0.6314], ["O", 0.4973, 0.0279, 0.6273], ["O", 0.488, 0.43, 0.6829], ["O", 0.8784, 0.6249, 0.7286], ["O", 0.6624, 0.1395, 0.913], ["O", 0.8746, 0.7873, 0.8976], ["Nb", 0.0253, 0.6442, 0.7594], ["O", 0.4798, 0.4651, 0.6323], ["Al", 0.8486, 0.6566, 0.9237], ["O", 0.8644, 0.2331, 0.8662], ["Al", 0.1759, 0.9926, 0.7782], ["O", 0.214, 0.6625, 0.7431], ["Al", 0.147, 0.694, 0.9378], ["O", 0.14, 0.3481, 0.6329], ["O", 0.0702, 0.7743, 0.8553], ["Al", 0.3367, 0.3184, 0.944], ["Nb", 0.5958, 0.6354, 0.6581], ["O", 0.3056, 0.075, 0.8631], ["O", 0.6612, 0.3011, 0.9618], ["O", 0.3134, 0.8308, 0.8681], ["O", 0.6519, 0.5811, 0.8572], ["Al", 0.3107, 0.4201, 0.8814], ["Al", 0.1509, 0.9888, 0.9468], ["O", 0.4797, 0.1784, 0.6659], ["Al", 0.6968, 0.709, 0.8322], ["O", 0.8218, 0.15, 0.9623], ["Al", 0.1621, 0.5064, 0.7228], ["O", 0.8272, 0.5013, 0.7725], ["O", 0.0873, 0.5363, 0.9602], ["Nb", 0.7618, 0.083, 0.8275], ["O", 0.5944, 0.6491, 0.8031], ["O", 0.0178, 0.2859, 0.9241], ["O", 0.3483, 0.5803, 0.8674], ["O", 0.958, 0.0986, 0.814], ["Al", 0.6408, 0.1697, 0.6434], ["O", 0.8701, 0.7626, 0.8192], ["Al", 0.4496, 0.5867, 0.7836], ["Nb", 0.3401, 0.7152, 0.8897], ["O", 0.5681, 0.475, 0.7383]]}, "structure_after_r2scan": {"lattice_angstrom": [[9.567, 5.524, 0.0], [-9.567, 5.524, 0.0], [0.0, 0.0, 47.382]], "sites_fractional": [["Ga", 0.0006, 0.5038, 0.5894], ["Ga", 0.1677, 0.8389, 0.595], ["Ga", 0.9983, 0.9986, 0.5927], ["Ga", 0.1622, 0.3333, 0.5942], ["Ga", 0.3278, 0.6644, 0.5938], ["Ga", 0.3322, 0.1703, 0.5879], ["Ga", 0.4969, 0.4959, 0.593], ["Ga", 0.6601, 0.8262, 0.5938], ["Ga", 0.4963, 0.9993, 0.5888], ["Ga", 0.6685, 0.3359, 0.5905], ["Ga", 0.8265, 0.6659, 0.5919], ["Ga", 0.8288, 0.1636, 0.5932], ["N", 0.1677, 0.6728, 0.5788], ["N", 0.33, 0.0006, 0.5769], ["N", 0.1613, 0.1687, 0.5787], ["N", 0.3299, 0.498, 0.5799], ["N", 0.4958, 0.8298, 0.5796], ["N", 0.5034, 0.3365, 0.5774], ["N", 0.6602, 0.6635, 0.5782], ["N", 0.828, 0.9958, 0.5802], ["N", 0.6665, 0.1675, 0.5779], ["N", 0.8331, 0.5018, 0.5775], ["N", 0.998, 0.832, 0.5798], ["N", 0.996, 0.3314, 0.5793], ["Ga", 0.1679, 0.669, 0.5377], ["Ga", 0.332, 0.999, 0.5366], ["Ga", 0.1649, 0.1673, 0.5374], ["Ga", 0.3328, 0.4996, 0.5383], ["Ga", 0.4995, 0.8317, 0.5378], ["Ga", 0.5014, 0.3349, 0.5367], ["Ga", 0.6657, 0.6661, 0.5375], ["Ga", 0.8322, 0.999, 0.5383], ["Ga", 0.6674, 0.1673, 0.537], ["Ga", 0.8333, 0.5007, 0.5368], ["Ga", 0.0004, 0.833, 0.5382], ["Ga", 0.9996, 0.3324, 0.5377], ["N", 0.0, 0.5, 0.5238], ["N", 0.1667, 0.8333, 0.5238], ["N", 0.0, 0.0, 0.5238], ["N", 0.1667, 0.3333, 0.5238], ["N", 0.3333, 0.6667, 0.5238], ["N", 0.3333, 0.1667, 0.5238], ["N", 0.5, 0.5, 0.5238], ["N", 0.6667, 0.8333, 0.5238], ["N", 0.5, 0.0, 0.5238], ["N", 0.6667, 0.3333, 0.5238], ["N", 0.8333, 0.6667, 0.5238], ["N", 0.8333, 0.1667, 0.5238], ["Ga", 0.0, 0.5, 0.4825], ["Ga", 0.1667, 0.8333, 0.4825], ["Ga", 0.0, 0.0, 0.4825], ["Ga", 0.1667, 0.3333, 0.4825], ["Ga", 0.3333, 0.6667, 0.4825], ["Ga", 0.3333, 0.1667, 0.4825], ["Ga", 0.5, 0.5, 0.4825], ["Ga", 0.6667, 0.8333, 0.4825], ["Ga", 0.5, 0.0, 0.4825], ["Ga", 0.6667, 0.3333, 0.4825], ["Ga", 0.8333, 0.6667, 0.4825], ["Ga", 0.8333, 0.1667, 0.4825], ["N", 0.1667, 0.6667, 0.469], ["N", 0.3333, 1.0, 0.469], ["N", 0.1667, 0.1667, 0.469], ["N", 0.3333, 0.5, 0.469], ["N", 0.5, 0.8333, 0.469], ["N", 0.5, 0.3333, 0.469], ["N", 0.6667, 0.6667, 0.469], ["N", 0.8333, 1.0, 0.469], ["N", 0.6667, 0.1667, 0.469], ["N", 0.8333, 0.5, 0.469], ["N", 0.0, 0.8333, 0.469], ["N", 1.0, 0.3333, 0.469], ["Ga", 0.1667, 0.6667, 0.4277], ["Ga", 0.3333, 1.0, 0.4277], ["Ga", 0.1667, 0.1667, 0.4277], ["Ga", 0.3333, 0.5, 0.4277], ["Ga", 0.5, 0.8333, 0.4277], ["Ga", 0.5, 0.3333, 0.4277], ["Ga", 0.6667, 0.6667, 0.4277], ["Ga", 0.8333, 1.0, 0.4277], ["Ga", 0.6667, 0.1667, 0.4277], ["Ga", 0.8333, 0.5, 0.4277], ["Ga", 0.0, 0.8333, 0.4277], ["Ga", 1.0, 0.3333, 0.4277], ["N", 0.0, 0.5, 0.4142], ["N", 0.1667, 0.8333, 0.4142], ["N", 0.0, 0.0, 0.4142], ["N", 0.1667, 0.3333, 0.4142], ["N", 0.3333, 0.6667, 0.4142], ["N", 0.3333, 0.1667, 0.4142], ["N", 0.5, 0.5, 0.4142], ["N", 0.6667, 0.8333, 0.4142], ["N", 0.5, 0.0, 0.4142], ["N", 0.6667, 0.3333, 0.4142], ["N", 0.8333, 0.6667, 0.4142], ["N", 0.8333, 0.1667, 0.4142], ["Ga", 0.0, 0.5, 0.3729], ["Ga", 0.1667, 0.8333, 0.3729], ["Ga", 0.0, 0.0, 0.3729], ["Ga", 0.1667, 0.3333, 0.3729], ["Ga", 0.3333, 0.6667, 0.3729], ["Ga", 0.3333, 0.1667, 0.3729], ["Ga", 0.5, 0.5, 0.3729], ["Ga", 0.6667, 0.8333, 0.3729], ["Ga", 0.5, 0.0, 0.3729], ["Ga", 0.6667, 0.3333, 0.3729], ["Ga", 0.8333, 0.6667, 0.3729], ["Ga", 0.8333, 0.1667, 0.3729], ["N", 0.1667, 0.6667, 0.3594], ["N", 0.3333, 1.0, 0.3594], ["N", 0.1667, 0.1667, 0.3594], ["N", 0.3333, 0.5, 0.3594], ["N", 0.5, 0.8333, 0.3594], ["N", 0.5, 0.3333, 0.3594], ["N", 0.6667, 0.6667, 0.3594], ["N", 0.8333, 1.0, 0.3594], ["N", 0.6667, 0.1667, 0.3594], ["N", 0.8333, 0.5, 0.3594], ["N", 0.0, 0.8333, 0.3594], ["N", 1.0, 0.3333, 0.3594], ["H", 0.3333, 1.0, 0.3379], ["H", 0.1667, 0.1667, 0.3379], ["H", 0.3333, 0.5, 0.3379], ["H", 0.5, 0.8333, 0.3379], ["H", 0.6667, 0.6667, 0.3379], ["H", 0.6667, 0.1667, 0.3379], ["H", 0.8333, 0.5, 0.3379], ["H", 0.0, 0.8333, 0.3379], ["H", 1.0, 0.3333, 0.3379], ["Ga", 0.0118, 0.5046, 0.9973], ["Ga", 0.1664, 0.8335, 0.0006], ["Ga", 0.0001, 0.003, 0.9996], ["Ga", 0.1717, 0.3336, 0.0015], ["Ga", 0.3386, 0.6643, 0.0019], ["Ga", 0.3306, 0.1647, 0.0002], ["Ga", 0.5027, 0.4954, 0.9985], ["Ga", 0.6697, 0.8326, 0.9999], ["Ga", 0.5027, 0.0003, 0.0022], ["Ga", 0.6692, 0.3334, 0.0008], ["Ga", 0.8366, 0.6702, 0.9967], ["Ga", 0.8352, 0.1656, 0.0016], ["N", 0.1725, 0.6697, 0.0136], ["N", 0.3351, 0.0004, 0.0134], ["N", 0.1657, 0.1652, 0.0147], ["N", 0.3397, 0.4991, 0.0143], ["N", 0.5036, 0.8342, 0.0145], ["N", 0.5007, 0.3291, 0.0137], ["N", 0.667, 0.6638, 0.0123], ["N", 0.8347, 0.9993, 0.0138], ["N", 0.6701, 0.1678, 0.0143], ["N", 0.8407, 0.5025, 0.0112], ["N", 0.0001, 0.8361, 0.0132], ["N", 0.003, 0.3352, 0.0128], ["Ga", 0.1671, 0.667, 0.0547], ["Ga", 0.3332, 0.0002, 0.0548], ["Ga", 0.1661, 0.166, 0.0552], ["Ga", 0.335, 0.4999, 0.0551], ["Ga", 0.5007, 0.8333, 0.0552], ["Ga", 0.4997, 0.3329, 0.0547], ["Ga", 0.6666, 0.6658, 0.0538], ["Ga", 0.8337, 0.9995, 0.0549], ["Ga", 0.6672, 0.1672, 0.0553], ["Ga", 0.8353, 0.5014, 0.0535], ["Ga", 0.9992, 0.8336, 0.0543], ["Ga", 0.0007, 0.3345, 0.0544], ["N", 0.0, 0.5, 0.0683], ["N", 0.1667, 0.8333, 0.0683], ["N", 0.0, 0.0, 0.0683], ["N", 0.1667, 0.3333, 0.0683], ["N", 0.3333, 0.6667, 0.0683], ["N", 0.3333, 0.1667, 0.0683], ["N", 0.5, 0.5, 0.0683], ["N", 0.6667, 0.8333, 0.0683], ["N", 0.5, 0.0, 0.0683], ["N", 0.6667, 0.3333, 0.0683], ["N", 0.8333, 0.6667, 0.0683], ["N", 0.8333, 0.1667, 0.0683], ["Ga", 0.0, 0.5, 0.1096], ["Ga", 0.1667, 0.8333, 0.1096], ["Ga", 0.0, 0.0, 0.1096], ["Ga", 0.1667, 0.3333, 0.1096], ["Ga", 0.3333, 0.6667, 0.1096], ["Ga", 0.3333, 0.1667, 0.1096], ["Ga", 0.5, 0.5, 0.1096], ["Ga", 0.6667, 0.8333, 0.1096], ["Ga", 0.5, 0.0, 0.1096], ["Ga", 0.6667, 0.3333, 0.1096], ["Ga", 0.8333, 0.6667, 0.1096], ["Ga", 0.8333, 0.1667, 0.1096], ["N", 0.1667, 0.6667, 0.1231], ["N", 0.3333, 1.0, 0.1231], ["N", 0.1667, 0.1667, 0.1231], ["N", 0.3333, 0.5, 0.1231], ["N", 0.5, 0.8333, 0.1231], ["N", 0.5, 0.3333, 0.1231], ["N", 0.6667, 0.6667, 0.1231], ["N", 0.8333, 1.0, 0.1231], ["N", 0.6667, 0.1667, 0.1231], ["N", 0.8333, 0.5, 0.1231], ["N", 0.0, 0.8333, 0.1231], ["N", 1.0, 0.3333, 0.1231], ["Ga", 0.1667, 0.6667, 0.1644], ["Ga", 0.3333, 1.0, 0.1644], ["Ga", 0.1667, 0.1667, 0.1644], ["Ga", 0.3333, 0.5, 0.1644], ["Ga", 0.5, 0.8333, 0.1644], ["Ga", 0.5, 0.3333, 0.1644], ["Ga", 0.6667, 0.6667, 0.1644], ["Ga", 0.8333, 1.0, 0.1644], ["Ga", 0.6667, 0.1667, 0.1644], ["Ga", 0.8333, 0.5, 0.1644], ["Ga", 0.0, 0.8333, 0.1644], ["Ga", 1.0, 0.3333, 0.1644], ["N", 0.0, 0.5, 0.178], ["N", 0.1667, 0.8333, 0.178], ["N", 0.0, 0.0, 0.178], ["N", 0.1667, 0.3333, 0.178], ["N", 0.3333, 0.6667, 0.178], ["N", 0.3333, 0.1667, 0.178], ["N", 0.5, 0.5, 0.178], ["N", 0.6667, 0.8333, 0.178], ["N", 0.5, 0.0, 0.178], ["N", 0.6667, 0.3333, 0.178], ["N", 0.8333, 0.6667, 0.178], ["N", 0.8333, 0.1667, 0.178], ["Ga", 0.0, 0.5, 0.2193], ["Ga", 0.1667, 0.8333, 0.2193], ["Ga", 0.0, 0.0, 0.2193], ["Ga", 0.1667, 0.3333, 0.2193], ["Ga", 0.3333, 0.6667, 0.2193], ["Ga", 0.3333, 0.1667, 0.2193], ["Ga", 0.5, 0.5, 0.2193], ["Ga", 0.6667, 0.8333, 0.2193], ["Ga", 0.5, 0.0, 0.2193], ["Ga", 0.6667, 0.3333, 0.2193], ["Ga", 0.8333, 0.6667, 0.2193], ["Ga", 0.8333, 0.1667, 0.2193], ["N", 0.1667, 0.6667, 0.2328], ["N", 0.3333, 1.0, 0.2328], ["N", 0.1667, 0.1667, 0.2328], ["N", 0.3333, 0.5, 0.2328], ["N", 0.5, 0.8333, 0.2328], ["N", 0.5, 0.3333, 0.2328], ["N", 0.6667, 0.6667, 0.2328], ["N", 0.8333, 1.0, 0.2328], ["N", 0.6667, 0.1667, 0.2328], ["N", 0.8333, 0.5, 0.2328], ["N", 0.0, 0.8333, 0.2328], ["N", 1.0, 0.3333, 0.2328], ["H", 0.3333, 1.0, 0.2543], ["H", 0.1667, 0.1667, 0.2543], ["H", 0.3333, 0.5, 0.2543], ["H", 0.5, 0.8333, 0.2543], ["H", 0.6667, 0.6667, 0.2543], ["H", 0.6667, 0.1667, 0.2543], ["H", 0.8333, 0.5, 0.2543], ["H", 0.0, 0.8333, 0.2543], ["H", 1.0, 0.3333, 0.2543], ["O", 0.3757, 0.3254, 0.8672], ["O", 0.9009, 0.5678, 0.6768], ["O", 0.9289, 0.088, 0.6824], ["O", 0.3442, 0.3979, 0.7828], ["O", 0.1764, 0.5743, 0.9114], ["O", 0.7402, 0.6927, 0.6826], ["Al", 0.8456, 0.1684, 0.6677], ["O", 0.7162, 0.494, 0.9149], ["O", 0.4379, 0.2675, 0.9193], ["O", 0.7894, 0.6243, 0.6293], ["Al", 0.5942, 0.3865, 0.9378], ["O", 0.0932, 0.3573, 0.7643], ["O", 0.8099, 0.4875, 0.8305], ["O", 0.3467, 0.1802, 0.6259], ["Al", 0.687, 0.186, 0.8778], ["Nb", 0.1353, 0.4925, 0.6525], ["Al", 0.449, 0.8734, 0.8009], ["O", 0.6234, 0.2693, 0.7654], ["Al", 0.8615, 0.9227, 0.88], ["O", 0.2336, 0.177, 0.6723], ["O", 0.833, 0.6834, 0.9595], ["O", 0.5283, 0.0048, 0.9628], ["Al", 0.7013, 0.432, 0.7433], ["O", 0.9973, 0.521, 0.6287], ["O", 0.3226, 0.8126, 0.9277], ["Al", 0.3962, 0.2817, 0.7989], ["O", 0.4474, 0.9266, 0.7639], ["Al", 0.2004, 0.1697, 0.8555], ["O", 0.2996, 0.4205, 0.9178], ["O", 0.4601, 0.6538, 0.7454], ["O", 0.0231, 0.8749, 0.6881], ["O", 0.4952, 0.4381, 0.9609], ["Al", 0.9455, 0.6639, 0.8266], ["O", 0.347, 0.9254, 0.8163], ["O", 0.1097, 0.1013, 0.7658], ["O", 0.882, 0.0503, 0.9044], ["O", 0.1212, 0.9527, 0.8137], ["Nb", 0.4508, 0.5128, 0.7165], ["O", 0.5243, 0.7923, 0.9064], ["O", 0.1499, 0.8392, 0.9619], ["O", 0.0045, 0.0249, 0.9591], ["Al", 0.8422, 0.5118, 0.6422], ["Al", 0.9766, 0.2272, 0.8884], ["O", 0.1055, 0.8363, 0.757], ["O", 0.3704, 0.6952, 0.7907], ["Al", 0.9288, 0.1135, 0.9399], ["O", 0.4498, 0.0914, 0.7221], ["O", 0.6297, 0.9432, 0.8042], ["Al", 0.3522, 0.0372, 0.6414], ["Al", 0.4295, 0.2177, 0.8834], ["O", 0.7707, 0.2368, 0.8089], ["O", 0.3768, 0.6643, 0.9635], ["O", 0.2353, 0.2248, 0.8192], ["O", 0.7881, 0.1464, 0.6317], ["Al", 0.2363, 0.9157, 0.8421], ["Nb", 0.1179, 0.2391, 0.7872], ["O", 0.3525, 0.1269, 0.7778], ["O", 0.1345, 0.2794, 0.8711], ["O", 0.2851, 0.6316, 0.6321], ["O", 0.6151, 0.0454, 0.8537], ["Nb", 0.0519, 0.0331, 0.6687], ["Al", 0.6719, 0.16, 0.9479], ["Al", 0.884, 0.4322, 0.6996], ["Al", 0.5713, 0.1844, 0.6981], ["Al", 0.9626, 0.947, 0.8254], ["Al", 0.6453, 0.434, 0.8477], ["O", 0.6253, 0.7686, 0.6313], ["O", 0.5593, 0.3444, 0.8149], ["Al", 0.4034, 0.2974, 0.6561], ["O", 0.2026, 0.8854, 0.6325], ["O", 0.7059, 0.3504, 0.7099], ["O", 0.6753, 0.1297, 0.6786], ["O", 0.2647, 0.4062, 0.7227], ["O", 0.2828, 0.1481, 0.962], ["Al", 0.8924, 0.7036, 0.6958], ["O", 0.602, 0.2838, 0.8702], ["O", 0.4843, 0.655, 0.6861], ["O", 0.1988, 0.3454, 0.9635], ["O", 0.7676, 0.8909, 0.8476], ["O", 0.0151, 0.6919, 0.9151], ["Al", 0.3721, 0.7482, 0.7547], ["Al", 0.1602, 0.4426, 0.9368], ["Al", 0.7229, 0.3637, 0.7985], ["O", 0.7025, 0.3415, 0.6306], ["O", 0.9307, 0.3482, 0.6732], ["O", 0.9731, 0.4526, 0.7305], ["Al", 0.4764, 0.1028, 0.7576], ["O", 0.6614, 0.85, 0.9614], ["Nb", 0.4979, 0.8273, 0.9437], ["O", 0.1467, 0.9789, 0.9107], ["O", 0.0454, 0.6524, 0.7977], ["O", 0.0256, 0.0112, 0.8604], ["O", 0.1764, 0.5268, 0.6897], ["Al", 0.0482, 0.828, 0.8905], ["O", 0.0013, 0.001, 0.6314], ["O", 0.4957, 0.0267, 0.6273], ["O", 0.488, 0.4295, 0.6826], ["O", 0.8743, 0.6261, 0.729], ["O", 0.6574, 0.1412, 0.9127], ["O", 0.8692, 0.7887, 0.8973], ["Nb", 0.0174, 0.6408, 0.7591], ["O", 0.48, 0.4635, 0.6322], ["Al", 0.8417, 0.6577, 0.9238], ["O", 0.8577, 0.2336, 0.8661], ["Al", 0.176, 0.987, 0.7786], ["O", 0.1989, 0.6443, 0.7444], ["Al", 0.1414, 0.6927, 0.9376], ["O", 0.137, 0.3422, 0.6338], ["O", 0.0609, 0.7741, 0.8552], ["Al", 0.3314, 0.3185, 0.9435], ["Nb", 0.591, 0.6326, 0.6585], ["O", 0.2967, 0.0758, 0.8624], ["O", 0.6569, 0.3013, 0.9615], ["O", 0.3034, 0.8315, 0.8688], ["O", 0.6435, 0.5822, 0.8569], ["Al", 0.3043, 0.4212, 0.8808], ["Al", 0.1472, 0.9887, 0.9464], ["O", 0.4814, 0.1784, 0.6657], ["Al", 0.6901, 0.7101, 0.8318], ["O", 0.8187, 0.1504, 0.962], ["Al", 0.1405, 0.4674, 0.7303], ["O", 0.8194, 0.5005, 0.7727], ["O", 0.0826, 0.5358, 0.9602], ["Nb", 0.7526, 0.0826, 0.8272], ["O", 0.5891, 0.6517, 0.8026], ["O", 0.0135, 0.2857, 0.9237], ["O", 0.3407, 0.5816, 0.8669], ["O", 0.9511, 0.1009, 0.8114], ["Al", 0.6387, 0.1672, 0.6438], ["O", 0.8633, 0.764, 0.8188], ["Al", 0.4448, 0.5868, 0.7831], ["Nb", 0.3351, 0.7165, 0.8896], ["O", 0.5643, 0.4719, 0.7387]]}, "definitions": "The barrier for holes is the channel's valence edge less the insulator's, and that for electrons is the insulator's conduction edge less the channel's. By our own rule, the glass's valence edge passes over one filled level for every 20 anions, which in oxides usually puts it 0.2 to 0.7 eV under the highest, and with nitrogen can put it further. Its conduction edge passes over up to as many empty levels that are spread over fewer than ten atoms.", "run_times": ["r²SCAN and HSE06 on the channel's crystal (4 atoms): 11 s on 16 vCPUs (Intel Xeon).", "melt, quench and vibrations of the glass with PET-MAD, 6 runs (119 atoms): 934 to 1,156 s each on 4 vCPUs (Intel Xeon).", "r²SCAN relaxation of the glass in the DFT code, 6 runs (119 atoms): 106 to 622 s each on 16 vCPUs (AMD EPYC, Intel Xeon).", "levels of the glass in the DFT code, once with HSE06 and twice with dielectric-dependent PBE0, 6 runs (119 atoms): 239 to 442 s each on 16 vCPUs (AMD EPYC, Intel Xeon).", "melt and quench of the insulator on the channel with PET-MAD, 10 runs (301 atoms): 897 to 3,770 s each on 16 vCPUs (AMD EPYC, Intel Xeon).", "r²SCAN relaxation of the stack in the DFT code, 10 runs (391 atoms): 380 to 1,003 s each on 16 vCPUs (AMD EPYC, Intel Xeon)."]}